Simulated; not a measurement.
{"property": "core-level binding energies and their shifts (XPS)", "surface": "β-Si₃N₄(10-10) with 4.5 NH₂ and 4.5 NH per nm²", "species": "What this step leaves on the surface.", "step": "First ligand exchange, on β-Si₃N₄(10-10) with 4.5 NH₂ and 4.5 NH per nm²: SiMe₃(NMe₂) binds at N–H and loses NMe₂ as HNMe₂", "equation": "N–H* + SiMe₃(NMe₂) → N–SiMe₃* + HNMe₂", "notation": "A star marks what is bound to the surface. Me is methyl and NMe₂ is dimethylamido.", "molecules": ["SiMe₃(NMe₂), (dimethylamino)trimethylsilane (DMATMS)", "HNMe₂, dimethylamine"], "structure_from": "r²SCAN+rVV10 in our DFT code relaxed it, after a search with a learned potential. In that functional the step's energy is -0.17 eV, where a negative one is downhill. That doesn't show that the step occurs, and the product may have lower forms.", "series": ["Core levels after a step on several surfaces: SiMe₃(NMe₂) binds at X–H and loses NMe₂ as HNMe₂, changing the surface"], "slab": "The slab was cut from the bulk crystal, with six planes of Si. Its lowest layers are held at the bulk's places, and their cut bonds are capped with H. Its top was annealed with the learned potential PET-MAD-S 1.6, and r²SCAN+rVV10 then chose among several forms. Here its cell has 37 Si, 54 N, 38 H and 3 C in all, on 1.32 nm², which makes 0.76 of the added species per nm².", "definition": "A binding energy is the energy that takes one electron out of that atom's core shell, with the other electrons relaxed and the nuclei held, as in the main line of an X-ray photoelectron spectrum (XPS). It counts from the clean face's vacuum level, with the substrate's own lines held where they are on the clean face, as spectra are aligned in practice. A measured spectrum counts from the sample's Fermi level, and so lies several eV lower, so it's the distances between the lines here, the substrate's included, that compare with one. A shift is this line less the other, so that a positive one is a higher binding energy. Its initial-state part is the change in the depth of the shell's Kohn–Sham level without a hole, and its final-state part is the rest, which is negative where the hole is better screened. Satellites, multiplets and vibrations are left out.", "method": "Plane-wave PAW DFT in VASP 6.6.1, in r²SCAN, HSE06 and PBEsol, all on that one structure, with a cutoff of 450 eV, real-space projectors, Gaussian smearing of 0.05 eV, the Γ point, and the Coulomb kernel cut off across the vacuum. The PAW files are Si_GW, N_GW, H and C. Each energy is the difference of two self-consistent total energies, with and without the hole (ΔSCF). The hole is spherical and has no spin, and the rest of the core is frozen. The runs have no spin. The electron leaves the slab. Our own classical correction turns the thin slab, with a hole in every cell, into a thick solid with one hole. It treats the hole as a charge in a layered dielectric (after Komsa and Pasquarello, Phys. Rev. Lett. 110, 095505, 2013), whose permittivity is the slab's own answer to a field in r²SCAN. With a hole the bands' fillings are held, with few or no empty bands, so VASP's warnings of too few bands and of their order are expected. The energy is minimised until a step gains under 3 meV, or for at most 16 steps (twice, if those still gain over 30), in PBEsol from the ground state's orbitals, and then in each other functional from the last one's. That aims at the state which grows out of the ground state, though where the hole pulls an empty level down, electrons can drift into it. Charges are Bader's, from critic2, and count the hole's own. They're only a rough guide to a shift, since a hole makes its atom's basin swell, and the border between two atoms of one element moves easily. So a species' gain of Bader electrons overstates what the hole draws from the slab, most of all where its atom is bonded to the surface. A bond here is a distance within about 0.4 Å of the sum of two covalent radii. For H that is 0.3 Å, so a line's fragment may be named without an H that bridges to the surface.", "scale": "The calculation gives only differences, so each functional is made to match one measured line of each element, which no shift depends on: Si 2p3/2 at 107.1 eV in SiH4 gas (our estimate from the 107.3 eV that Ozaki et al., 2016 give for Si 2p, which we take for the doublet's centre); C 1s at 290.84 eV in CH4 gas (as given by Wang and Chong, 2025); N 1s at 405.52 eV in NH3 gas (as given by Jana and Herbert, 2023).", "known_errors": "Our lab check was on OH, water and small molecules on oxides, half of them on TiO₂. r²SCAN missed 14 measured shifts between two lines of one element in one sample by 0.30 eV on average, or 11% of their mean size (HSE06 by 0.31 eV and PBEsol by 0.29 eV), and by 1.1 at most, and had the right sign in 14 of the 14 of 0.2 eV or more. It missed 4 distances between lines of unlike elements by 0.34 eV on average, or 0.16% (HSE06 by 0.26 eV and PBEsol by 0.53 eV), and by 0.5 at most. That met our own marks. It had no case like this one, with such a species on this sort of substrate, so these values' errors may be larger. On the molecules by which we chose the PAW files, r²SCAN's shifts differed on average from those of all-electron PySCF, whose whole core relaxes, by 0.18 eV for Si (7%; 6 molecules; 0.11 eV in the final-state part alone), 0.05 eV for C (1%; 10 molecules; 0.03 eV in the final-state part alone) and 0.04 eV for N (1%; 8 molecules; 0.02 eV in the final-state part alone). In tests on a few insulators and semiconductors, a line moved by 0.03 eV on average and 0.16 at most with the holes twice as far apart, at the same coverage (21 holes, in PBEsol); by 0.03 eV on average and 0.10 at most with a thicker slab (9 holes, in PBEsol); by 0.01 eV on average and 0.08 at most with a finer k-mesh (15 holes, in PBEsol); by 0.03 eV on average and 0.13 at most with a cutoff of 600 eV and exact projectors (9 holes, in r²SCAN). Between our thin slabs of one compound, the distance of the substrate's own lines from each other varies by up to about 0.4 eV (0.7 in SrTiO₃). No shift of a surface species from a free molecule was checked against measurements, and such a one also has the error of the face's vacuum level. The lines are for this coverage, and include the field of the species in the other cells. In three PBEsol tests outside metals, a quarter of the coverage moved a line by 0.14 to 0.37 eV, or 14 to 27% of the species' change to the vacuum level. A line also depends on its structure: bonds 0.02 Å shorter moved one molecule's Hf 4f by 0.22 eV.", "substrate": {"about": "Its own lines are of a hole on one atom near the clean slab's middle, which is only 4 Å under its outermost atoms, moved by their initial-state shifts to the mean of that element's atoms there.", "binding_energy_eV": {"Si 2p3/2": {"r²SCAN": 105.57, "HSE06": 105.59, "PBEsol": 105.45}, "N 1s": {"r²SCAN": 401.35, "HSE06": 401.4, "PBEsol": 401.47}}, "electronic_permittivity_in_the_slab's_middle_in_r²SCAN": 3.7, "change_of_the_vacuum_level_from_the_clean_face's_in_r²SCAN_eV": 0.0}, "lines": [{"line": "Si 2p3/2", "atom": "Si1", "which_is": "Si in C3H9Si, bonded to 3 C, and to N of the surface", "atoms_like_it_with_itself": 1, "bond_lengths_ang": {"C": [1.87, 1.88, 1.88], "surface N": [1.74]}, "height_over_the_clean_face's_outermost_heavy_atom_ang": 1.4, "binding_energy_eV": {"r²SCAN": 105.06, "HSE06": 105.08, "PBEsol": 105.03}, "shifts": [{"from": "the substrate's own line", "eV": {"r²SCAN": -0.51, "HSE06": -0.51, "PBEsol": -0.42}, "initial-state_part_in_r²SCAN_eV": -0.78, "final-state_part_in_r²SCAN_eV": 0.27}, {"from": "free SiMe3(NMe2)'s Si bonded to N and 3 C", "eV": {"r²SCAN": -0.79, "HSE06": -0.8, "PBEsol": -0.83}, "initial-state_part_in_r²SCAN_eV": 0.12, "final-state_part_in_r²SCAN_eV": -0.91}], "in_r²SCAN": {"bader_charge_without_and_with_the_hole_e": [2.87, 2.15], "species'_gain_of_bader_electrons_with_the_hole": 0.32, "correction_for_the_hole's_images_already_included_eV": 2.55}}, {"line": "C 1s", "atom": "C2", "which_is": "C in C3H9Si, bonded to 3 H and Si", "atoms_like_it_with_itself": 3, "bond_lengths_ang": {"H": [1.09, 1.09, 1.09], "Si": [1.87]}, "height_over_the_clean_face's_outermost_heavy_atom_ang": 0.9, "binding_energy_eV": {"r²SCAN": 288.63, "HSE06": 288.66, "PBEsol": 288.65}, "shifts": [{"from": "free SiMe3(NMe2)'s C bonded to 3 H and Si", "eV": {"r²SCAN": -1.04, "HSE06": -1.04, "PBEsol": -1.09}, "initial-state_part_in_r²SCAN_eV": 0.01, "final-state_part_in_r²SCAN_eV": -1.05}], "in_r²SCAN": {"bader_charge_without_and_with_the_hole_e": [-0.72, -1.37], "species'_gain_of_bader_electrons_with_the_hole": 0.11, "range_of_the_like_atoms'_initial-state_shifts_from_this_one_eV": [-0.05, 0.03], "correction_for_the_hole's_images_already_included_eV": 2.49}}, {"line": "N 1s", "atom": "N3", "which_is": "surface N bonded to H and Si, and to Si of the species", "atoms_like_it_with_itself": 1, "bond_lengths_ang": {"H": [1.02], "Si": [1.73], "species Si": [1.74]}, "hydrogen_bonds": ["donated to N, 2.13 Å from the H", "accepted from N, 2.37 Å from the H"], "height_over_the_clean_face's_outermost_heavy_atom_ang": 0.1, "binding_energy_eV": {"r²SCAN": 401.73, "HSE06": 401.76, "PBEsol": 401.81}, "shifts": [{"from": "the substrate's own line", "eV": {"r²SCAN": 0.38, "HSE06": 0.36, "PBEsol": 0.33}, "initial-state_part_in_r²SCAN_eV": -0.04, "final-state_part_in_r²SCAN_eV": 0.42}], "in_r²SCAN": {"bader_charge_without_and_with_the_hole_e": [-2.01, -1.61], "correction_for_the_hole's_images_already_included_eV": 2.37}}], "agreement_of_the_functionals": {"shifts_whose_sign_they_agree_on": 4, "shifts_whose_sign_they_disagree_on": 0, "their_mean_span": "0.06 eV, or 8% of the shifts' mean size"}, "clean_face's_top_atoms'_binding_energies_in_r²SCAN_eV": ["N bonded to 2 H and Si, 0.0 Å deep: 402.44", "Si bonded to 4 N, 1.7 Å deep: 105.68", "N bonded to H and 2 Si, 2.2 Å deep: 401.51", "N bonded to 3 Si, 2.4 Å deep: 401.51", "Si bonded to 4 N, 2.9 Å deep: 105.57", "Si bonded to 4 N, 3.2 Å deep: 105.54"], "structure": {"about": "In Å, with z along the outward normal. The atoms with lines are numbered, and the rest of the species and the slab's nearest atoms follow.", "cell_ang": [[11.558, 0.0, 0.0], [-1.572, 11.451, 0.0], [0.0, 0.0, 23.0]], "atoms": ["Si1 0.00 0.00 0.00", "C2 1.75 0.47 -0.46", "N3 -0.94 -0.65 -1.31", "C 0.00 -1.22 1.42", "H 0.52 -2.15 1.20", "H 0.46 -0.78 2.31", "H -1.03 -1.49 1.68", "H 2.30 0.69 0.46", "H 1.76 1.37 -1.07", "H 2.31 -0.29 -1.01", "C -0.74 1.58 0.70", "H -0.78 2.38 -0.05", "H -0.10 1.94 1.51", "H -1.73 1.44 1.12", "H -1.93 -0.59 -1.05", "Si -0.89 -0.51 -3.03", "H 1.77 -2.31 -0.80", "H -2.59 1.56 -0.82", "H 2.89 0.81 -2.81", "H 0.21 -2.71 -1.06", "H 0.68 2.73 -2.79", "N 2.52 1.25 -3.64", "N 1.15 -2.83 -1.41", "N 0.73 -0.86 -3.53", "N -1.98 -1.67 -3.75", "N -1.47 1.05 -3.54", "N -3.24 1.05 -1.40", "Si 1.27 -2.46 -3.10", "H -4.17 1.26 -1.07", "H 5.07 -1.10 -2.79", "N 0.33 3.16 -3.63", "Si -3.11 1.37 -3.09", "N 4.70 -0.66 -3.63", "N 2.91 -2.77 -3.54"]}, "run_times": ["the ground state of a slab in VASP, in PBEsol and then r²SCAN and then HSE06, with its answer to a field (132 atoms): 524 s on 16 vCPUs (AMD EPYC).", "a core hole of a slab in VASP, in PBEsol and then r²SCAN and then HSE06, 3 runs (132 atoms): 324 to 467 s each on 16 vCPUs (AMD EPYC, Intel Xeon)."]}